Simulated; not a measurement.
{"formula": "Nb3TeI7", "space_group": "P3m1", "property": "point defect", "of": {"defect": "O on I's site", "site": ["I", "3d", 0.8309, 0.1691, 0.7363]}, "method": {"name": "r²SCAN+rVV10 supercell at one k-point, searched from several starting structures in PBEsol, corrected for its size, and set against HSE06's band edges", "program": "VASP 6.6.1, with our DFT code for the band edges and the permittivity, and pydefect 0.10.1 for the correction", "known_error": "Twenty-four acceptors' levels were 0.26 eV from measured ones on average, and mostly too deep; formation energies were 0.5 eV off for Schottky and Frenkel pairs, nearly all in halides, and a like calculation of neutral oxygen vacancies was 0.8 eV off."}, "notes": ["Charges from +3 to −1 were calculated, in a supercell of 55 atoms whose images lie 10.3 Å apart. There, at one mean-value k-point, away from Γ, VASP relaxed 17 defect structures with PBEsol, and then, with r²SCAN+rVV10, the best at each charge that the defect held. A relaxation stops, often at its first step in the second functional, once it is predicted to gain under 4 meV more in the first or 8 meV in the second, and that gain is counted. One that runs out of steps may have up to 50 meV left. The size correction (after Kumagai and Oba) uses a static permittivity of 7.4 to 11.0 by axis. Of three sites it is on the one that is lowest at a charge of −1, by 1.02 and 2.12 eV in PBEsol. Its other charges were started only there, and on another site its levels may differ."], "caution": "Some of these results are doubtful; see the notes after them.", "structure": {"cell": {"a": 7.67, "c": 6.949}, "sites": [["Nb", "3d", 0.132, 0.868, 0], ["Te", "1a", 0, 0, 0.2971], ["I", "1b", "1/3", "2/3", 0.7865], ["I", "3d", 0.5012, 0.4988, 0.2229], ["I", "3d", 0.8309, 0.1691, 0.7363]], "relaxed_in": "r²SCAN+rVV10", "starting_structure": "a calculated one from the Materials Project"}, "values": {"host_band_gap_eV": 1.17, "stable_charges": [1, 0, -1], "transition_levels": [{"charges": "+1/0", "above_valence_band_eV": 0.41, "below_conduction_band_eV": 0.76}, {"charges": "0/-1", "above_valence_band_eV": 1.0, "below_conduction_band_eV": 0.17}], "formation_energy_with_fermi_level_at_valence_band_top_eV": {"+1": 0.94, "0": 1.34, "-1": 2.35}, "formation_energy_with_fermi_level_in_mid_gap_eV": 1.34, "growth_for_these_energies": {"chemical_potentials_from_elements_at_0_K_eV": {"O": -4.53, "I": -0.91}, "in_equilibrium_with": ["solid NbO from the Materials Project", "solid Nb₇Te₆ from the Materials Project", "solid Nb₃Te from the Materials Project"]}, "unpaired_electrons": {"+1": 0, "0": 1, "-1": 0}, "capture_of_a_carrier": {"charge_before": -1, "captures": "hole", "zero_phonon_line_eV": 1.0, "relaxation_energy_eV": 0.23, "mean_phonon_energy_meV": 37, "huang_rhys_factor": 6.1, "classical_barrier_to_nonradiative_capture_eV": 0.66, "emission_peak_if_radiative_eV": 0.77, "emission_width_at_300_K_eV": 0.28}}, "ground_state": {"method": "r²SCAN+rVV10", "program": "our DFT code", "energy_above_hull_meV_per_atom": 0, "magnetic_order": "none"}, "notes_on_the_results": {"notes": ["Aligned by the mean electrostatic potential, HSE06's valence-band top lies 0.32 eV below r²SCAN+rVV10's, and its conduction-band bottom 0.24 eV above r²SCAN+rVV10's, whose gap is 0.61 eV with the supercell's settings. These values leave out spin–orbit coupling, which narrows the ground state's gap by 0.07 eV. Unless it is said below, a deep level stays put while those edges move, so its depth changes by that edge's shift.", "At a charge of −1, it has 2 Nb at 1.97 Å, where I had 2 Nb at 2.75 Å, and lies 0.9 Å off the site. At a charge of 0, with one unpaired electron and 75% of the atoms' spin on two Nb, it has 2 Nb at 1.95 Å, where I had 2 Nb at 2.75 Å, and lies 1.1 Å off the site. At a charge of +1, it has 2 Nb at 1.93 Å, where I had 2 Nb at 2.75 Å, and lies 1.2 Å off the site.", "By these energies the crystal can't form from I₂ at 1000 K and 1 bar (−1.06 eV for I), so the growth that needs the least of that gas is taken, whether or not it is the best.", "At a charge of −1 the defect can capture a hole from the valence-band top, which frees 1.00 eV. The atoms then move, by 1.8 amu^½ Å in mass-weighted distance, and give 0.23 eV to phonons, so the emission peaks at 0.77 eV. Of that relaxation, 0.02 eV is the correction for the cell's size, mostly for the ions' polarisation beyond it. The motion and its forces are only those within the cell. By the forces that set off that motion, the phonons' mean energy is 37 meV, and so the Huang–Rhys factor is 6.1. That makes the band 0.22 eV wide at half its height in the cold, and 0.28 eV at 300 K. The two states' parabolas cross 0.66 eV up, which is the classical barrier to capture without light. Any error in HSE06's gap passes into these energies. Stiff modes rule the phonons' mean energy, so the Huang–Rhys factor is a lower bound. In our tests in GaN, this method's emission peaks were 0.15 to 0.9 eV too low.", "The level (0/−1) lies inside r²SCAN's own conduction band, and would leave the gap if it moved with that edge to HSE06's. Only the nearest neighbours are listed, so longer bonds may be left out.", "The remaining notes are on the crystal's structure and ground state.", "At its size, the gap in r²SCAN+rVV10 is typically 20 to 40% too narrow, by our tests, and can be under half the real one."]}, "run_times": {"this_property": ["Our DFT code, r²SCAN single point, 2 runs (11 atoms): 13 s (36 k-points) and 23 s (150 k-points) on 4 vCPUs (AMD EPYC).", "Our DFT code, r²SCAN single point with band energies (11 atoms, 80 k-points, bands at 51 k-points): 15 s on 16 vCPUs (AMD EPYC).", "Our DFT code, r²SCAN single point with band energies (11 atoms, 80 k-points, bands at 10 k-points): 17 s on 4 vCPUs (AMD EPYC).", "Our DFT code, HSE06 single point (11 atoms, 48 k-points): 76 s on 16 vCPUs (Intel Xeon).", "Our DFT code, r²SCAN single point with band energies (11 atoms, 80 k-points, bands at 4 k-points): 14 s on 4 vCPUs (Intel Xeon).", "Our DFT code, r²SCAN DFPT Γ-point phonons, permittivity and Born charges with their ground state (11 atoms, 150 k-points, further k-points of its own for the field's response): 2.4 min on 16 vCPUs (Intel Xeon).", "pydefect, finite-size charge corrections, 17 runs: 2 to 4 s each on 4 vCPUs (AMD EPYC), summing to 41 s.", "Its runs, timed or not, include those on the perfect crystal, and any on an element, but not those behind its hull of competing phases."]}}